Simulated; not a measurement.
{"formula": "YCo3ZnB", "space_group": "P6/mmm", "property": "Bader charges", "method": {"name": "r²SCAN, with Bader's analysis of the density", "program": "our DFT code", "known_error": "In our tests on over 100 crystals, our DFT code's and VASP's mean charges of an element differed by 0.01 e in the median, and by about 0.3 e at most, in perchlorates, where our DFT code's match a calculation with all the electrons."}, "notes": ["A Bader charge is not an oxidation state: in a salt it's usually smaller, and in an alloy it also counts how the atoms share the space.", "Our own script averages the atoms' charges, and gives any maximum of the density on a bond between two like atoms of a non-metal or metalloid to those atoms.", "Electrons between the atoms, as in an electride, count as an atom's unless the density has a maximum there.", "The remaining notes are on the crystal's structure and ground state.", "r²SCAN puts the magnetic metals Cr, Fe and Co too low in energy beside many of their compounds, so one that has been made can seem unstable, most of all where that element is among its competing phases.", "r²SCAN can give a metal moments that are too large, or that the real one lacks, and can choose the wrong order."], "caution": "The crystal's structure or ground state is in some doubt; see the notes after the results.", "values": {"mean_charges_e": {"Y": 1.67, "Co": -0.31, "Zn": -0.24, "B": -0.49}, "mean_basin_volumes_Å3": {"Y": 14.3, "Co": 13.2, "Zn": 14.1, "B": 8.2}}, "structure": {"cell": {"a": 5.078, "c": 6.832}, "sites": [["Y", "1a", 0, 0, 0], ["Y", "1b", 0, 0, 0.5], ["Co", "6i", 0.5, 0, 0.2952], ["Zn", "2c", "1/3", "2/3", 0], ["B", "2d", "1/3", "2/3", 0.5]], "relaxed_in": "r²SCAN", "starting_structure": "a calculated one, made by putting other elements into a structure from the Materials Project or the Crystallography Open Database and relaxing it with the learned potential PET-OMat"}, "ground_state": {"method": "r²SCAN", "program": "our DFT code", "energy_above_hull_meV_per_atom": 48, "magnetic_order": "ferromagnetic", "kind_of_order_is_decided_in_this_method": false}, "notes_on_the_results": {"notes": ["The remaining notes are on the crystal's structure and ground state.", "The magnetic order is undecided, since the lowest states are too close to rank with confidence."]}, "run_times": {"this_property": ["Our DFT code, r²SCAN single point with Bader charges (12 atoms, 800 k-points, spin-polarised): 36 s on 16 vCPUs (AMD EPYC)."]}}